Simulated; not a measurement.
{"formula": "La4IrPS2", "space_group": "P2/m", "property": "optical response and colour of a metal", "method": {"name": "r²SCAN+rVV10", "program": "dft", "known_error": "In our tests on 21 metals, its reflectance near 633 nm missed the measured one by 4 percentage points in the median, but by 19 to 28 in copper, TiN and AuAl₂, and in an earlier test by 38 in VN."}, "notes": ["The spectrum is that of independent particles, without local fields or spin–orbit coupling. The free electrons' damping isn't calculated, but taken as 0.1 eV. The transitions between bands are smeared by 0.1 eV, and their lifetimes, which would smooth peaks and dips, are left out.", "A reflectance is a flat surface's at normal incidence, and the colour is that of its mirror reflection in daylight. They and ε are means over polarisations. The film is free-standing and has that mean ε, and the sunlight is AM1.5G. The sphere is far smaller than the wavelength, and a value for a range is a mean over photon energy.", "r²SCAN+rVV10 misplaces the f levels of La, so the transitions from or to them are unreliable.", "The lowest plasmon is taken as the first energy at which ε₁ rises through zero with an ε₂ under 2, or under 5 if that zero is sharp. The strongest peak of energy loss can lie far higher. Over 8 eV ε₁ often grazes zero, so the plasmon can be many eV wide, and another zero could have counted. Its energy hasn't been tested against measurement."], "structure": {"cell": {"a": 7.306, "b": 4.177, "c": 7.304, "beta": 108.11}, "sites": [["La", "2m", 0.2426, 0, 0.7644], ["La", "2n", 0.2462, 0.5, 0.2433], ["Ir", "1a", 0, 0, 0], ["P", "1e", 0.5, 0.5, 0], ["S", "1f", 0, 0.5, 0.5], ["S", "1g", 0.5, 0, 0.5]], "relaxed_in": "r²SCAN+rVV10", "starting_structure": "a calculated one from the Alexandria database"}, "values": {"unscreened_plasma_energy_of_free_electrons_eV": 2.38, "least_unscreened_plasma_energy_over_polarisations_eV": 1.95, "polarisation_of_plasmon_and_onset": "in the direction in which the crystal conducts best", "lowest_plasmon_eV": 11.96, "interband_onset_eV": null, "reflectance_percent": {"450 nm": 36, "550 nm": 33, "633 nm": 27, "650 nm": 26}, "permittivity_at_633_nm": {"ε1": 9.1, "ε2": 3.5}, "interband_ε2": {"0.5 eV": 28, "0.75 eV": 12, "1 eV": 5.4, "1.25 eV": 3.4, "1.5 eV": 3.5, "2 eV": 3.7, "3 eV": 10, "5 eV": 7.9}, "colour_CIELAB": {"L*": 63, "a*": -4, "b*": -5, "C*": 7}, "sunlight_absorbed_by_an_opaque_piece_percent": 66, "daylight_through_a_10_nm_film_percent": 50, "width_of_hyperbolic_range_eV": 0.01, "absorption_of_a_small_sphere_in_water_um2_per_um3": {"400 to 700 nm": 8.7, "700 to 1350 nm": 9.6}, "mean_interband_ε2_from_800_to_2500_nm": 8.7}, "ground_state": {"method": "r²SCAN+rVV10", "program": "dft", "energy_above_hull_meV_per_atom": 68, "magnetic_order": "none"}, "notes_on_the_results": {"notes": ["The free electrons' plasma energy is 2.38 eV (2.8 along b, 2.3 at 48° from a and 2.0 at 30° from c). The plasmon is given for light polarised in the direction in which the crystal conducts best. That polarisation's ε₁ first rises through zero at 1.31 eV, but with an ε₂ of 3.6 that is too damped to count as a plasmon. With such a loss a zero counts only if its width is under a fifth of its energy, and this one's width is 0.32 eV. The lowest zero that is sharp, or has little loss, is the plasmon at 11.96 eV.", "Up to 8 eV, the mean ε₂ of the transitions between bands has local peaks of 10 at 3.1 eV, 11 at 4.3 eV and 9.0 at 5.9 eV. For light polarised in the direction in which the crystal conducts best, the ε₂ of the transitions between bands is already over 1 at 0.3 eV, the lowest energy that is looked at, so no onset is given. A clear window, in which it stays under 1 just above the plasmon, is looked for only where the plasmon lies under 5 eV.", "At 633 nm, depending on the polarisation, the reflectance runs from 25 to 29%, a contrast of 4 points.", "Between 0.5 and 5 eV, a small sphere of it in water absorbs with its most prominent peak at 1.08 eV, where its cross-section for each volume is 18 μm² per μm³ and ε is −2.8 + 3.2i for the polarisation that absorbs most. By 5 eV that cross-section has risen further, to 51. The sphere's plasmon needs ε₁ near −3.5 and a small ε₂.", "From 5.77 eV to 6.33 eV, ε₁ is negative for one polarisation and positive for another, and that is the widest of several such stretches. But to count as hyperbolic it has to be larger in size than ε₂ in both, and no such range is 0.05 eV wide. Within that stretch it comes nearest at 5.96 eV, where ε is −1.5 + 8.6i at 27° from a and 2.6 + 9.1i at 46° from c."]}, "run_times": {"this_property": ["r²SCAN+rVV10 single point with independent-particle optics (8 atoms, 294 k-points, 147-point k-mesh for the optics, 152 bands, k·p interpolation between the k-points): 26 s on 16 vCPUs (AMD EPYC)."]}}